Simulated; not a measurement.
{"property": "how strain changes a hop's barrier", "host": "3C-SiC", "formula": "SiC", "defect": "an interstitial W", "symbol": "W_i", "method": "Plane-wave PAW DFT, in a supercell of 256 sites with one k-point away from Γ, Gaussian smearing of 0.01 eV and no symmetry, at 0 K and without vibrations, dispersion or spin–orbit coupling. The starts are the lowest form and the highest saddle of the lowest path for long-range travel that a search with elastic bands had found in r²SCAN, without strain and with an older build. r²SCAN relaxed the atoms to 0.005 eV/Å without strain, and to 0.01 at each strain of the series. The saddle, to twice those forces, came from a minimum-mode search that tested its curvature and order once but not its ends, and was mostly followed by relaxations across that mode and our own Newton steps along it. HSE06 and PBEsol each moved the atoms again, without strain. Each method has its own lattice and elastic constants, and its cutoff's middle is 450 eV in r²SCAN, 390 eV in HSE06 and 390 eV in PBEsol. Each relaxed cell was searched for lower electronic states, with an open shell's net spin held. A strained one starts from the unstrained structure and magnetic order, so another form may come lower under strain. Dipoles come from the stress less the perfect supercell's, averaged over the defect's own symmetry. Charged formation energies have Kumagai and Oba's correction, with r²SCAN's static permittivity and its slope in the strain. Their dipoles take the band edge's own slope, in place of the program's estimated offset. A barrier is a plain difference of energies.", "known_error": "This kind missed its check against measurements. The main methods missed five measured migration volumes, all small, by 93% of their mean size on average. Only one was in a host with a gap, germanium, where r²SCAN has the right sign but over twice the size. No saddle's anisotropy was checked. A migration volume can depend on the supercell's size, mostly in oxides and Ge. In r²SCAN a larger supercell changed 13 of 77 migration volumes by over 10% and 0.5 Å³, with a median of 19% among those. Ten of them were among the 32 in oxides, and two among the five in Ge.", "definitions": "Strain and stress are positive in tension. The conventional cell's a lies along x and its b in the plane of x and y, and tensors are listed as xx, yy, zz, yz, xz and xy. The elastic dipole is minus the formation energy's slope in the strain, with the atoms' chemical potentials fixed. The relaxation volume is that energy's slope in the pressure, where 1 Å³ is 6.24 meV/GPa. It's the crystal's change of volume at a fixed number of sites. An atom's listed neighbours are only its nearest, and may leave out bonds that are over about a tenth longer. A charged defect's values depend on where its electrons go, and have the Fermi level tied to the valence band's top unless they name the conduction band. Where a strain splits either edge, dipoles and slopes take its mean. The barrier is the saddle's energy over the lowest form's, which needn't lie beside it, and leaves out the defect's formation. The migration dipole is the saddle's less the mean over the lowest form's orientations, and a positive migration volume means that pressure raises the barrier. Under biaxial strain the crystal is a film on the named plane with a free face, and under uniaxial stress a bar along the named direction with free sides, both by linear elasticity. Slopes are for the printed orientation under each equivalent plane or direction. The series takes at each sign the one that lowers the energy most, as if the defect could turn, and does so for the form and the saddle separately, so it gives the easiest copy of this hop, which needn't be enough for long-range travel. The barrier's slopes hold only while a strain splits the lowest form's orientations by less than kT.", "notes": ["This charge needn't be the stable one at a given Fermi level."], "host_crystal": {"space_group": "F-43m", "a_b_c_Å": {"r²SCAN": [4.357, 4.357, 4.357], "HSE06": [4.349, 4.349, 4.349], "PBEsol": [4.356, 4.356, 4.356]}, "volume_per_atom_Å3": {"r²SCAN": 10.34, "HSE06": 10.28, "PBEsol": 10.33}, "bulk_modulus_GPa": {"r²SCAN": 226, "HSE06": 232, "PBEsol": 221}, "elastic_constants_in_r²SCAN_GPa": {"C11": 413, "C12": 133, "C44": 260}, "band_gap_eV": {"r²SCAN": 1.72, "HSE06": 2.22, "PBEsol": 1.24}, "gap_under_pressure_meV_per_GPa": {"r²SCAN": -2.8, "HSE06": -2.6, "PBEsol": -4.0}}, "lowest_form": {"charge": 1, "net_spin_μB": 1, "structure_in_r²SCAN": {"point_group_within_0.04_Å": "m", "in_words": "One W lies between the sites, with 1 C at 1.82 Å, 3 C at 2.20 to 2.21 Å, 3 Si at 2.28 to 2.37 Å and 3 Si at 2.55 to 2.60 Å. One C has 1 Si at 1.79 Å, 1 W at 1.82 Å and 1 Si at 1.94 Å, and lies 0.47 Å from a site of C, which in the perfect crystal has 4 neighbours at a mean 1.89 Å. The host's other largest moves are Si by 0.43 Å, Si by 0.43 Å and Si by 0.33 Å. The largest moments, in μB, are 0.39 on W.", "nearest_atoms_Å": ["C -0.42 -0.69 -0.42", "W 0.42 0.69 0.42", "Si -1.55 -1.48 -1.55", "Si 0.78 -1.63 0.78", "C 1.83 -0.23 1.83", "C 1.92 2.09 -0.40", "C -0.40 2.09 1.92", "Si 0.93 1.07 -1.77", "Si -1.77 1.07 0.93", "Si 0.71 3.20 0.71", "Si 0.70 0.88 3.00", "Si 3.00 0.88 0.70"]}, "Bader_charges_and_volumes_in_r²SCAN": "W +0.16 e and 14.9 Å³; C -1.88 e and 13.4 Å³; the perfect host's C -2.89 e and 16.4 Å³; the perfect host's Si +2.89 e and 4.2 Å³", "elastic_dipole_eV": {"r²SCAN": [28.9, 36.5, 28.9, 0.4, -7.8, 0.4], "HSE06": [28.8, 36.3, 28.8, 0.3, -7.5, 0.3], "PBEsol": [26.7, 33.8, 26.7, -0.1, -7.1, -0.1]}, "relaxation_volume_Å3": {"r²SCAN": 22.3, "HSE06": 21.6, "PBEsol": 21.0}, "relaxation_volume_with_the_Fermi_level_at_the_conduction_band_Å3": {"r²SCAN": 21.8, "HSE06": 21.2, "PBEsol": 20.4}}, "saddle": {"charge": 1, "net_spin_μB": 1, "structure_in_r²SCAN": {"point_group_within_0.04_Å": "m", "in_words": "One W lies between the sites, with 2 C at 2.04 Å, 1 Si at 2.14 Å, 1 C at 2.19 Å and 3 Si at 2.46 to 2.48 Å. One Si lies between the sites, with 1 C at 1.75 Å, 1 C at 1.94 Å and 1 W at 2.14 Å. A site of Si, which in the perfect crystal has 4 neighbours at a mean 1.89 Å, is empty, with 4 C at 2.17 to 2.34 Å from its middle. The host's other largest moves are C by 0.46 Å and C by 0.35 Å. The largest moments, in μB, are 0.58 on W.", "nearest_atoms_Å": ["Si -0.27 -0.27 1.04", "W 0.44 0.44 -0.85", "C -1.50 -1.50 1.21", "C 1.10 1.10 1.14", "C -1.39 1.08 -1.48", "C 1.08 -1.39 -1.48", "Si 2.10 2.11 -0.14", "Si 2.12 -0.24 -2.53", "Si -0.24 2.13 -2.53"]}, "Bader_charges_and_volumes_in_r²SCAN": "W +0.52 e and 14.8 Å³; Si +2.21 e and 6.7 Å³", "elastic_dipole_eV": {"r²SCAN": [26.2, 26.2, 31.1, -2.2, -2.2, 1.1], "HSE06": [26.1, 26.1, 29.5, -2.2, -2.2, 2.3], "PBEsol": [24.2, 24.2, 27.9, -1.7, -1.7, 1.7]}, "relaxation_volume_Å3": {"r²SCAN": 19.7, "HSE06": 18.8, "PBEsol": 18.4}, "relaxation_volume_with_the_Fermi_level_at_the_conduction_band_Å3": {"r²SCAN": 19.2, "HSE06": 18.4, "PBEsol": 17.8}}, "hop": {"largest_moves_between_its_ends": "Si by (-0.1, -0.2, -1.9) Å and W by (1.1, 1.0, -1.0) Å", "barrier_eV": {"r²SCAN": 1.39, "HSE06": 1.52, "PBEsol": 1.43}, "migration_dipole_eV": {"r²SCAN": [-5.3, -5.3, -0.3, -2.2, -2.2, 1.1], "HSE06": [-5.2, -5.2, -1.8, -2.2, -2.2, 2.3], "PBEsol": [-4.8, -4.8, -1.2, -1.7, -1.7, 1.7]}, "migration_volume_Å3": {"r²SCAN": -2.6, "HSE06": -2.8, "PBEsol": -2.6}, "slopes_of_the_barrier": {"meV_per_%_of_biaxial_strain": {"(0 0 1)": {"r²SCAN": 103, "HSE06": 92, "PBEsol": 88}, "(0 1 0), (1 0 0)": {"r²SCAN": 22, "HSE06": 35, "PBEsol": 26}}, "meV_per_%_of_strain_under_uniaxial_stress": {"[1 1 0]": {"r²SCAN": 45, "HSE06": 27, "PBEsol": 31}, "[1 -1 0]": {"r²SCAN": 65, "HSE06": 70, "PBEsol": 62}, "[1 0 -1], [0 1 -1]": {"r²SCAN": -9, "HSE06": -2, "PBEsol": -2}, "[0 1 1], [1 0 1]": {"r²SCAN": 33, "HSE06": 40, "PBEsol": 30}}}, "classical_rates_with_an_assumed_prefactor_of_1e13_per_s": {"at_400_°C": {"log10_of_hops_per_s": {"r²SCAN": 2.6, "HSE06": 1.6, "PBEsol": 2.3}, "factor_at_1_GPa_of_pressure": {"r²SCAN": 1.3, "HSE06": 1.4, "PBEsol": 1.3}, "range_of_the_methods_in_decades": 1.0}, "at_1000_°C": {"log10_of_hops_per_s": {"r²SCAN": 7.5, "HSE06": 7.0, "PBEsol": 7.3}, "factor_at_1_GPa_of_pressure": {"r²SCAN": 1.2, "HSE06": 1.2, "PBEsol": 1.2}, "range_of_the_methods_in_decades": 0.5}}}, "agreement_of_the_methods": "Each of the defect's volumes and slopes has 3 methods. Of the 11 that aren't close to zero, they agree on every sign, and their range is a median 11% of the largest size.", "series_in_r²SCAN": {"hydrostatic_pressure": {"volume_change_%": [-1.5, 0.0, 1.5], "pressure_GPa": [3.5, 0.0, -3.29], "lowest_form": {"mean_distance_from_W_to_its_1_nearest_C_Å": [1.815, 1.819, 1.822]}, "saddle": {"mean_distance_from_W_to_its_3_nearest_C_Å": [2.086, 2.089, 2.092]}, "barrier_eV": [1.335, 1.391, 1.444]}, "biaxial_strain_on_(0 0 1)_unless_another_is_named": {"strain_%": [-2.0, -1.0, 0.0, 1.0, 2.0], "stress_GPa": [-9.86, -4.76, 0.0, 4.44, 8.59], "volume_change_per_unit_strain": 1.35, "lowest_form": {"plane": ["(0 1 0)", "(0 1 0)", null, "(0 0 1)", "(0 0 1)"], "mean_distance_from_W_to_its_1_nearest_C_Å": [1.815, 1.817, 1.819, 1.822, 1.826]}, "saddle": {"plane": ["(0 0 1)", "(0 0 1)", null, "(0 1 0)", "(0 1 0)"], "mean_distance_from_W_to_its_3_nearest_C_Å": [2.062, 2.076, 2.089, 2.086, 2.082]}, "barrier_eV": [1.334, 1.367, 1.391, 1.452, 1.512]}, "uniaxial_stress_along_[1 1 0]_unless_another_is_named": {"strain_%": [-1.0, 0.0, 1.0], "stress_GPa": [-5.02, 0.0, 4.75], "volume_change_per_unit_strain": 0.72, "lowest_form": {"direction": ["[1 0 1]", null, "[1 0 -1]"], "mean_distance_from_W_to_its_1_nearest_C_Å": [1.818, 1.819, 1.82]}, "saddle": {"direction": ["[1 -1 0]", null, "[1 0 -1]"], "mean_distance_from_W_to_its_3_nearest_C_Å": [2.086, 2.089, 2.086]}, "barrier_eV": [1.445, 1.391, 1.404]}}, "run_times": ["r²SCAN relaxation and search for lower states of the perfect supercell, in the DFT code (256 atoms): 128 s on 8 vCPUs (AMD EPYC).", "r²SCAN relaxation and search for lower states, in the DFT code (257 atoms): 579 s on 8 vCPUs (Intel Xeon).", "r²SCAN relaxations and searches for lower states under strain of the perfect supercell, in the DFT code, 6 runs (256 atoms): 194 to 572 s each on 8 vCPUs (AMD EPYC).", "r²SCAN relaxations and searches for lower states under strain, in the DFT code (257 atoms): 3,919 s on 8 vCPUs (Intel Xeon).", "r²SCAN saddle search and search for lower states, in the DFT code (257 atoms): 2,672 s on 8 vCPUs (Intel Xeon).", "r²SCAN saddle searches and searches for lower states under strain, in the DFT code (257 atoms): 3,428 s on 8 vCPUs (Intel Xeon).", "HSE06 relaxation and search for lower states of the perfect supercell, in the DFT code (256 atoms): 32 s on one H200.", "HSE06 relaxation and search for lower states, in the DFT code (257 atoms): 36 s on one H100.", "HSE06 saddle search and search for lower states, in the DFT code (257 atoms): 53 s on one H100.", "PBEsol relaxation and search for lower states of the perfect supercell, in the DFT code (256 atoms): 73 s on 8 vCPUs (AMD EPYC).", "PBEsol relaxation and search for lower states, in the DFT code (257 atoms): 230 s on 8 vCPUs (Intel Xeon).", "PBEsol saddle search and search for lower states, in the DFT code (257 atoms): 607 s on 8 vCPUs (Intel Xeon)."]}